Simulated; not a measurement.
{"formula": "ScTi", "space_group": "Pmmn", "property": "a calculation that gave no result", "of": {"calculation": "the spins' linear response", "settings": {"transition": "Néel", "functional": "r2SCAN"}}, "method": {"name": "the spins' linear response, for the crystal as relaxed in r²SCAN", "program": "dft"}, "notes": ["The remaining notes are on the crystal's structure and ground state.", "r²SCAN can give a metal moments that are too large, or that the real one lacks, and can choose the wrong order."], "caution": "The crystal's structure or ground state is in some doubt; see the notes after the results.", "structure": {"origin_choice": 2, "cell": {"a": 3.112, "b": 4.921, "c": 10.904}, "sites": [["Sc", "2a", 0.25, 0.25, 0.0559], ["Sc", "2b", 0.25, 0.75, 0.2246], ["Ti", "2a", 0.25, 0.25, 0.5314], ["Ti", "2b", 0.25, 0.75, 0.687]], "relaxed_in": "r²SCAN", "starting_structure": "a calculated one from the Open Quantum Materials Database"}, "ground_state": {"method": "r²SCAN", "program": "dft", "energy_above_hull_meV_per_atom": 78, "magnetic_order": "antiferromagnetic"}, "notes_on_the_results": {"notes": ["The calculation in r²SCAN gave no ordering temperature. The response couldn't be completed, as happens where a moment dies on the finer mesh or the state is unstable, so there are no values.", "The remaining notes are on the crystal's structure and ground state.", "Another structure of this formula, one from OQMD in space group Pbcm, lies 23 meV per atom below the crystal.", "In its magnetic order, a distortion shifts atoms by up to 0.02 Å, which is averaged out in the structure that is given."]}, "run_times": {"this_calculation": ["r²SCAN single point (16 atoms, 48 k-points, spin-polarised, light settings): 22 s on 4 vCPUs (Intel Xeon).", "r²SCAN single point with exchange couplings, stopped by an error (16 atoms, 288 k-points, spin-polarised): 7.0 min on 16 vCPUs (Intel Xeon).", "Together these used 1.9 vCPU-hours."]}}